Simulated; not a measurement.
{"material": "amorphous Si₀.₇Nb₀.₃O₁.₈₄N₀.₂ on 4H-SiC", "family": "amorphous insulators on GaN and silicon carbide", "design": {"channel": "4H-SiC", "host": "Si", "guest": "Nb", "share": 0.3, "nitrogen": 0.1}, "what": "one cell of amorphous Si₀.₇Nb₀.₃O₁.₈₄N₀.₂", "formula": "Nb11N7O67Si25", "method": "Quenched from the melt with the learned potential PET-MAD, which also gave the vibrations, and relaxed with its cell in r²SCAN (our DFT code). The gap with vibrations is from one snapshot, so its difference from the gap at rest is noisy. A gap is at Γ. It passes over one filled level for every 20 anions, and up to as many empty ones that are spread over fewer than ten atoms. The optical permittivity is from r²SCAN in VASP.", "check_against_measurements": {"summary": "Barriers for holes were compared with 18 photoemission values from three groups, mostly of simple oxides on GaN. A change of insulator within one group's values was 0.63 eV off, against 1.03 eV for predicting no change, but among the metal oxides alone it was hardly better than predicting no change. Barriers for electrons failed the same check (1.6 eV off, no better than no change), and oxynitrides, the interface's own dipole and the other properties are unchecked.", "properties": {"barrier for holes": {"bar": "missed, with an error in a change of 0.63 eV, where 0.5 was allowed and predicting no change gives 1.03", "least_change_taken_as_resolved": "0.65 eV"}}, "failed": {"barrier for electrons": "an error in a change of 1.63 eV, against a bar of 0.50 and 1.60 for predicting no change"}}, "known_limit": "Against 12 measured cases on GaN and SiC, ten of this method's conduction edges were within about 0.8 eV, as often high as low. MgO's was about 3 eV too low, and that of an oxide of Al and Ti 1.5 eV too high. So a change in the barrier for electrons between insulators was no better than predicting none.", "caveats": ["By our own rule, a cell is partly crystallised if its cations' strongest Bragg peak is over half a perfect crystal's. Glassy ones have 0.15 to 0.4 of it, and some lie between.", "The hybrid's gaps of these glasses can miss those of real films by about 2 eV either way. Silica's is 9.9 eV against a measured 8.9 (Afanas'ev and Stesmans, 2000), and MgO's barriers on GaN are 2.3 eV for holes and 0.1 for electrons, against a measured 1.2 and 2.8 (Supardan and colleagues, 2019)."], "quench_ps": 13.8, "partly_crystallised": false, "density_g_cm3": 2.746, "optical_permittivity_zz": 2.874, "gap_ev": {"r2scan": 2.443, "hse06": 3.369, "dielectric_dependent_pbe0": 4.971, "dielectric_dependent_pbe0_with_vibrations": 4.804}, "cations": {"Nb": {"anions_around": 4.909, "median_bond_angstrom": 1.899}, "Si": {"anions_around": 4.0, "median_bond_angstrom": 1.631}}, "largest_force_left_ev_angstrom": 0.023, "structure_from_learned_potential": {"lattice_angstrom": [[12.044, 0.0, 0.0], [0.0, 12.044, 0.0], [0.0, 0.0, 12.044]], "sites_fractional": [["Nb", 0.3387, 0.1286, 0.3824], ["O", 0.2112, 0.8091, 0.1146], ["O", 0.577, 0.3446, 0.365], ["Si", 0.1033, 0.4387, 0.1783], ["O", 0.7057, 0.4177, 0.9889], ["Si", 0.9257, 0.0418, 0.6721], ["O", 0.9068, 0.3032, 0.9076], ["O", 0.0357, 0.6922, 0.2131], ["O", 0.1417, 0.602, 0.6196], ["O", 0.5248, 0.0192, 0.6726], ["O", 0.6281, 0.0306, 0.1798], ["O", 0.9574, 0.7472, 0.6319], ["O", 0.5072, 0.2671, 0.894], ["Si", 0.035, 0.6488, 0.6832], ["O", 0.134, 0.9481, 0.9051], ["Si", 0.6666, 0.2555, 0.4087], ["O", 0.338, 0.8807, 0.9567], ["Si", 0.2668, 0.9639, 0.8843], ["O", 0.0925, 0.7019, 0.7955], ["O", 0.5756, 0.6089, 0.9676], ["Si", 0.4413, 0.6112, 0.9801], ["O", 0.4604, 0.0897, 0.2988], ["O", 0.7147, 0.1862, 0.6924], ["O", 0.7475, 0.75, 0.7051], ["O", 0.9794, 0.5069, 0.4989], ["Si", 0.2077, 0.3372, 0.4864], ["N", 0.8062, 0.5206, 0.3913], ["Nb", 0.9674, 0.1606, 0.9165], ["O", 0.5823, 0.3334, 0.1493], ["Si", 0.4443, 0.5829, 0.7396], ["O", 0.9942, 0.7485, 0.021], ["N", 0.42, 0.9058, 0.1695], ["O", 0.2471, 0.4647, 0.4805], ["Si", 0.6935, 0.5493, 0.9561], ["Si", 0.7467, 0.521, 0.2597], ["O", 0.0273, 0.9151, 0.1847], ["Nb", 0.0421, 0.816, 0.8899], ["Nb", 0.1872, 0.2664, 0.7527], ["O", 0.0391, 0.7084, 0.4331], ["O", 0.2597, 0.6789, 0.4599], ["O", 0.5924, 0.1624, 0.4806], ["O", 0.1706, 0.857, 0.542], ["Nb", 0.9476, 0.4374, 0.8195], ["N", 0.7629, 0.3108, 0.5013], ["O", 0.2993, 0.0264, 0.4887], ["Si", 0.6894, 0.6292, 0.7145], ["Nb", 0.9667, 0.5889, 0.3574], ["O", 0.8377, 0.0338, 0.1957], ["O", 0.322, 0.2625, 0.4612], ["O", 0.2785, 0.9328, 0.7499], ["Nb", 0.5721, 0.1481, 0.6354], ["Nb", 0.3948, 0.2002, 0.9845], ["O", 0.9483, 0.5456, 0.9223], ["Si", 0.3373, 0.4339, 0.1242], ["O", 0.7478, 0.2102, 0.0939], ["N", 0.2183, 0.4931, 0.1406], ["Si", 0.1088, 0.2161, 0.2838], ["O", 0.5567, 0.6487, 0.7079], ["N", 0.1028, 0.1854, 0.8554], ["O", 0.3088, 0.0917, 0.9079], ["O", 0.392, 0.63, 0.8534], ["Si", 0.7081, 0.3418, 0.1028], ["Si", 0.8119, 0.2466, 0.6182], ["O", 0.0583, 0.482, 0.3029], ["O", 0.7263, 0.5542, 0.6095], ["O", 0.9959, 0.4806, 0.1065], ["O", 0.1174, 0.284, 0.4004], ["O", 0.7236, 0.1848, 0.3099], ["Si", 0.1607, 0.7689, 0.4397], ["Si", 0.9704, 0.036, 0.1795], ["N", 0.6134, 0.5393, 0.2484], ["O", 0.3258, 0.2999, 0.0745], ["O", 0.7813, 0.6216, 0.0285], ["O", 0.4101, 0.4882, 0.0235], ["O", 0.2291, 0.1482, 0.277], ["Si", 0.2539, 0.5798, 0.5506], ["O", 0.8494, 0.6134, 0.2254], ["Nb", 0.931, 0.6172, 0.0781], ["Nb", 0.2085, 0.9886, 0.6237], ["O", 0.4114, 0.4217, 0.2376], ["Si", 0.8626, 0.8182, 0.6986], ["N", 0.9136, 0.849, 0.8258], ["Si", 0.7312, 0.1159, 0.194], ["O", 0.2393, 0.1383, 0.6736], ["O", 0.0924, 0.3992, 0.8036], ["O", 0.0188, 0.1182, 0.2764], ["O", 0.9447, 0.5505, 0.7026], ["Si", 0.5459, 0.4197, 0.2522], ["O", 0.0918, 0.3022, 0.1845], ["O", 0.3582, 0.5801, 0.6362], ["Si", 0.1107, 0.8082, 0.2042], ["O", 0.8672, 0.3539, 0.6802], ["O", 0.486, 0.4563, 0.7672], ["O", 0.7279, 0.558, 0.8242], ["O", 0.3973, 0.7052, 0.0621], ["O", 0.0571, 0.0115, 0.6557], ["O", 0.9018, 0.1487, 0.5946], ["O", 0.1725, 0.8317, 0.323], ["Nb", 0.8321, 0.4666, 0.5345], ["O", 0.9004, 0.0778, 0.8007], ["O", 0.8485, 0.9379, 0.6356], ["Si", 0.493, 0.0169, 0.1821], ["O", 0.1535, 0.3234, 0.608], ["O", 0.7874, 0.4064, 0.1921], ["O", 0.3193, 0.3172, 0.8262], ["Si", 0.4503, 0.3321, 0.7892], ["O", 0.4633, 0.1106, 0.0815], ["O", 0.47, 0.2607, 0.6783], ["Si", 0.3457, 0.8284, 0.085], ["O", 0.9908, 0.0916, 0.0568]]}, "structure_after_r2scan": {"lattice_angstrom": [[12.115, -0.155, -0.194], [-0.155, 11.88, -0.271], [-0.194, -0.271, 12.17]], "sites_fractional": [["Nb", 0.3367, 0.1304, 0.3815], ["O", 0.2029, 0.8109, 0.1034], ["O", 0.5805, 0.3457, 0.3593], ["Si", 0.1034, 0.4392, 0.1779], ["O", 0.7021, 0.4141, 0.9924], ["Si", 0.9295, 0.04, 0.6627], ["O", 0.918, 0.3001, 0.9088], ["O", 0.0377, 0.693, 0.2037], ["O", 0.1458, 0.61, 0.6212], ["O", 0.5235, 0.0054, 0.6457], ["O", 0.6215, 0.0259, 0.1824], ["O", 0.9609, 0.7399, 0.6331], ["O", 0.5123, 0.2734, 0.8957], ["Si", 0.0393, 0.6462, 0.6867], ["O", 0.1361, 0.9554, 0.9069], ["Si", 0.664, 0.2544, 0.4053], ["O", 0.3332, 0.8795, 0.9518], ["Si", 0.2667, 0.9673, 0.8825], ["O", 0.0931, 0.6988, 0.8042], ["O", 0.5742, 0.6061, 0.9771], ["Si", 0.4406, 0.6104, 0.9833], ["O", 0.4562, 0.1065, 0.2932], ["O", 0.7136, 0.1765, 0.6823], ["O", 0.7556, 0.7443, 0.7111], ["O", 0.9824, 0.4986, 0.5006], ["Si", 0.2052, 0.3394, 0.4903], ["N", 0.8029, 0.517, 0.4007], ["Nb", 0.976, 0.1568, 0.9129], ["O", 0.5745, 0.3341, 0.1439], ["Si", 0.4476, 0.5821, 0.7413], ["O", 0.9795, 0.7503, 0.0189], ["N", 0.4039, 0.9177, 0.1692], ["O", 0.2435, 0.4687, 0.4819], ["Si", 0.6911, 0.5476, 0.9643], ["Si", 0.7482, 0.5199, 0.2666], ["O", 0.0272, 0.9174, 0.1836], ["Nb", 0.0455, 0.8162, 0.8992], ["Nb", 0.1893, 0.2743, 0.7562], ["O", 0.0423, 0.7093, 0.4292], ["O", 0.2608, 0.6829, 0.4618], ["O", 0.5855, 0.1646, 0.4729], ["O", 0.1719, 0.8641, 0.5343], ["Nb", 0.9501, 0.4339, 0.8207], ["N", 0.7624, 0.3077, 0.5024], ["O", 0.3025, 0.033, 0.4897], ["Si", 0.691, 0.6251, 0.7236], ["Nb", 0.968, 0.5789, 0.3675], ["O", 0.8322, 0.03, 0.1847], ["O", 0.3176, 0.2666, 0.4619], ["O", 0.2749, 0.9365, 0.7486], ["Nb", 0.5689, 0.1398, 0.6241], ["Nb", 0.4031, 0.2081, 0.9872], ["O", 0.9426, 0.5436, 0.9266], ["Si", 0.3351, 0.4375, 0.1272], ["O", 0.7361, 0.2052, 0.0938], ["N", 0.2175, 0.4957, 0.1427], ["Si", 0.1056, 0.2175, 0.2837], ["O", 0.5604, 0.6505, 0.7171], ["N", 0.1098, 0.1908, 0.856], ["O", 0.3163, 0.0959, 0.9071], ["O", 0.3947, 0.6232, 0.8557], ["Si", 0.7009, 0.3387, 0.103], ["Si", 0.81, 0.2401, 0.615], ["O", 0.0617, 0.4825, 0.3026], ["O", 0.7248, 0.541, 0.6227], ["O", 0.9943, 0.4764, 0.1066], ["O", 0.1122, 0.2862, 0.4021], ["O", 0.7242, 0.183, 0.3088], ["Si", 0.1648, 0.7711, 0.4331], ["Si", 0.9647, 0.0353, 0.172], ["N", 0.6173, 0.5419, 0.2494], ["O", 0.3236, 0.3001, 0.0762], ["O", 0.7798, 0.6197, 0.0434], ["O", 0.406, 0.4894, 0.028], ["O", 0.2209, 0.1449, 0.281], ["Si", 0.2553, 0.5871, 0.5525], ["O", 0.8571, 0.6063, 0.2382], ["Nb", 0.932, 0.6165, 0.0848], ["Nb", 0.2116, 0.9959, 0.6224], ["O", 0.4122, 0.4271, 0.239], ["Si", 0.8697, 0.8144, 0.6989], ["N", 0.9266, 0.8541, 0.8232], ["Si", 0.7271, 0.1122, 0.1915], ["O", 0.2449, 0.1471, 0.6742], ["O", 0.0957, 0.4055, 0.8091], ["O", 0.0092, 0.1229, 0.2716], ["O", 0.9497, 0.5439, 0.7022], ["Si", 0.546, 0.4219, 0.2514], ["O", 0.0954, 0.3008, 0.1846], ["O", 0.3606, 0.5869, 0.6381], ["Si", 0.1106, 0.811, 0.1982], ["O", 0.867, 0.3473, 0.6852], ["O", 0.4881, 0.453, 0.7581], ["O", 0.724, 0.5599, 0.8352], ["O", 0.3941, 0.71, 0.0594], ["O", 0.0606, 0.0179, 0.6484], ["O", 0.8982, 0.143, 0.5859], ["O", 0.1772, 0.8293, 0.3171], ["Nb", 0.8328, 0.4648, 0.5404], ["O", 0.9066, 0.0807, 0.7898], ["O", 0.8541, 0.9283, 0.6301], ["Si", 0.4868, 0.0256, 0.1812], ["O", 0.1563, 0.3278, 0.611], ["O", 0.783, 0.4019, 0.1968], ["O", 0.3251, 0.3231, 0.8282], ["Si", 0.4539, 0.3287, 0.7888], ["O", 0.4699, 0.1153, 0.0789], ["O", 0.4688, 0.2458, 0.683], ["Si", 0.338, 0.8324, 0.079], ["O", 0.9873, 0.0855, 0.0517]]}, "run_times": ["r²SCAN and HSE06 on the channel's crystal in our DFT code (8 atoms): 8 s on 16 vCPUs (Intel Xeon).", "melt, quench and vibrations of the glass with PET-MAD, 6 runs (110 atoms): 2,064 to 2,409 s each on 4 vCPUs (AMD EPYC).", "r²SCAN relaxation of the glass in our DFT code, 6 runs (110 atoms): 165 to 883 s each on 16 vCPUs (AMD EPYC, Intel Xeon).", "levels of the glass in our DFT code, once with HSE06 and twice with dielectric-dependent PBE0, 6 runs (110 atoms): 174 to 503 s each on 16 vCPUs (AMD EPYC, Intel Xeon).", "melt and quench of the insulator on the channel with PET-MAD, 10 runs (283 atoms): 642 to 3,056 s each on 16 vCPUs (AMD EPYC, Intel Xeon).", "r²SCAN relaxation of the stack in our DFT code, 10 runs (379 atoms): 185 to 253 s each on 16 vCPUs (AMD EPYC)."]}